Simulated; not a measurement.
{"formula": "C14H10O6U", "space_group": "C2/m", "property": "infrared spectrum", "method": {"name": "r²SCAN+rVV10, from the harmonic vibrations at Γ and the Born charges, with the response to a field in r²SCAN", "program": "dft", "known_error": "In our tests of r²SCAN on 200 measured infrared and Raman lines of 41 crystals, half of the frequencies were within 1.6% and nine in ten within 7%, soft ones worst, but no intensity was compared with a measurement."}, "notes": ["By symmetry, the optical modes are 21Ag + 24Bg, seen in Raman spectra alone; and 20Au + 25Bu, seen in infrared spectra alone.", "Only a few kinds of bond are examined in naming a mode's motion, so it may also stretch others.", "The lines are at their harmonic, transverse frequencies. Stability away from Γ wasn't calculated. Intensities are areas, averaged over directions and for a mole of the formula as it's written. A relative one has the largest as 100, and is null where symmetry forbids the line. Brackets give the direction of the field that is absorbed. Only the main shares of the kinetic energy are given.", "In our test on UO₂F₂, two programs' U–O stretches differed by 5 to 7%.", "Harmonic stretches of bonds to H lie several per cent above the real ones.", "The values leave out spin–orbit coupling.", "The remaining notes are on the crystal's structure and ground state.", "The gap in r²SCAN+rVV10 is typically 20 to 30% too narrow, by our tests.", "With spin–orbit coupling a gap in r²SCAN+rVV10 is usually too narrow, so it needn't be nearer the real one than the gap without."], "caution": "Some of these results are doubtful; see the notes after them.", "values": {"infrared_active_lines": 45, "strongest_line_cm-1": 1493, "its_intensity_km_per_mol": 3337, "total_intensity_km_per_mol": 11173, "highest_polar_longitudinal_frequency_cm-1": 3208, "lines": [{"frequency_cm-1": 47, "symmetry": "Bu (⊥ b)", "relative_intensity": 0, "raman_active": false, "kinetic_energy": "C 65%", "motion": "turns C₇H₅O₂ groups"}, {"frequency_cm-1": 55, "symmetry": "Bg", "relative_intensity": null, "raman_active": true, "kinetic_energy": "C 74%, O 18%", "motion": "turns C₇H₅O₂ groups"}, {"frequency_cm-1": 56, "symmetry": "Bu (⊥ b)", "relative_intensity": 0, "raman_active": false, "kinetic_energy": "C 64%, U 24%"}, {"frequency_cm-1": 74, "symmetry": "Bg", "relative_intensity": null, "raman_active": true, "kinetic_energy": "O 66%, C 30%", "motion": "turns C₇H₅O₂ groups"}, {"frequency_cm-1": 100, "symmetry": "Ag", "relative_intensity": null, "raman_active": true, "kinetic_energy": "O 74%, C 24%"}, {"frequency_cm-1": 104, "symmetry": "Bg", "relative_intensity": null, "raman_active": true, "kinetic_energy": "C 83%", "motion": "shifts C₇H₅O₂ groups"}, {"frequency_cm-1": 127, "symmetry": "Au (∥ b)", "relative_intensity": 0, "raman_active": false, "kinetic_energy": "O 54%, C 24%, U 20%"}, {"frequency_cm-1": 133, "symmetry": "Bu (⊥ b)", "relative_intensity": 0, "raman_active": false, "kinetic_energy": "C 39%, O 39%, U 17%"}, {"frequency_cm-1": 139, "symmetry": "Bg", "relative_intensity": null, "raman_active": true, "kinetic_energy": "O 66%, C 32%", "motion": "shifts C₇H₅O₂ groups"}, {"frequency_cm-1": 168, "symmetry": "Ag", "relative_intensity": null, "raman_active": true, "kinetic_energy": "O 51%, C 45%"}, {"frequency_cm-1": 170, "symmetry": "Bu (⊥ b)", "relative_intensity": 3, "raman_active": false, "kinetic_energy": "C 43%, O 37%"}, {"frequency_cm-1": 183, "symmetry": "Ag", "relative_intensity": null, "raman_active": true, "kinetic_energy": "C 81%, H 17%", "motion": "turns C₇H₅O₂ groups"}, {"frequency_cm-1": 184, "symmetry": "Bg", "relative_intensity": null, "raman_active": true, "kinetic_energy": "C 68%, O 23%", "motion": "bends C₇H₅O₂ groups"}, {"frequency_cm-1": 192, "symmetry": "Au (∥ b)", "relative_intensity": 0, "raman_active": false, "kinetic_energy": "C 79%, H 17%"}, {"frequency_cm-1": 203, "symmetry": "Bu (⊥ b)", "relative_intensity": 1, "raman_active": false, "kinetic_energy": "O 56%, C 33%", "motion": "bends C₇H₅O₂ groups"}, {"frequency_cm-1": 214, "symmetry": "Au (∥ b)", "relative_intensity": 3, "raman_active": false, "kinetic_energy": "O 57%, C 24%, U 17%"}, {"frequency_cm-1": 218, "symmetry": "Bg", "relative_intensity": null, "raman_active": true, "kinetic_energy": "O 81%, C 17%"}, {"frequency_cm-1": 239, "symmetry": "Ag", "relative_intensity": null, "raman_active": true, "kinetic_energy": "O 88%"}, {"frequency_cm-1": 241, "symmetry": "Bu (⊥ b)", "relative_intensity": 7, "raman_active": false, "kinetic_energy": "O 79%, U 20%"}, {"frequency_cm-1": 253, "symmetry": "Au (∥ b)", "relative_intensity": 6, "raman_active": false, "kinetic_energy": "O 85%"}, {"frequency_cm-1": 272, "symmetry": "Bu (⊥ b)", "relative_intensity": 1, "raman_active": false, "kinetic_energy": "C 51%, O 37%", "motion": "bends C₇H₅O₂ groups"}, {"frequency_cm-1": 282, "symmetry": "Bg", "relative_intensity": null, "raman_active": true, "kinetic_energy": "C 57%, O 33%", "motion": "bends C₇H₅O₂ groups"}, {"frequency_cm-1": 423, "symmetry": "Au (∥ b)", "relative_intensity": 8, "raman_active": false, "kinetic_energy": "O 61%, C 34%", "motion": "bends C₇H₅O₂ groups"}, {"frequency_cm-1": 430, "symmetry": "Bu (⊥ b)", "relative_intensity": 0, "raman_active": false, "kinetic_energy": "C 73%, H 20%", "motion": "bends C₇H₅O₂ groups"}, {"frequency_cm-1": 433, "symmetry": "Bg", "relative_intensity": null, "raman_active": true, "kinetic_energy": "C 74%, H 20%", "motion": "bends C₇H₅O₂ groups"}, {"frequency_cm-1": 437, "symmetry": "Ag", "relative_intensity": null, "raman_active": true, "kinetic_energy": "O 61%, C 36%", "motion": "bends C₇H₅O₂ groups"}, {"frequency_cm-1": 448, "symmetry": "Au (∥ b)", "relative_intensity": 0, "raman_active": false, "kinetic_energy": "C 75%, H 25%", "motion": "bends C₇H₅O₂ groups"}, {"frequency_cm-1": 452, "symmetry": "Ag", "relative_intensity": null, "raman_active": true, "kinetic_energy": "C 74%, H 25%", "motion": "bends C₇H₅O₂ groups"}, {"frequency_cm-1": 576, "symmetry": "Bu (⊥ b)", "relative_intensity": 10, "raman_active": false, "kinetic_energy": "O 62%, C 32%", "motion": "bends C₇H₅O₂ groups"}, {"frequency_cm-1": 580, "symmetry": "Bg", "relative_intensity": null, "raman_active": true, "kinetic_energy": "O 60%, C 35%", "motion": "bends C₇H₅O₂ groups"}, {"frequency_cm-1": 626, "symmetry": "Bg", "relative_intensity": null, "raman_active": true, "kinetic_energy": "C 92%", "motion": "bends C₇H₅O₂ groups"}, {"frequency_cm-1": 626, "symmetry": "Bu (⊥ b)", "relative_intensity": 0, "raman_active": false, "kinetic_energy": "C 92%", "motion": "bends C₇H₅O₂ groups"}, {"frequency_cm-1": 668, "symmetry": "Au (∥ b)", "relative_intensity": 3, "raman_active": false, "kinetic_energy": "C 71%, O 24%", "motion": "bends C₇H₅O₂ groups"}, {"frequency_cm-1": 677, "symmetry": "Ag", "relative_intensity": null, "raman_active": true, "kinetic_energy": "C 69%, O 25%", "motion": "bends C₇H₅O₂ groups"}, {"frequency_cm-1": 699, "symmetry": "Bg", "relative_intensity": null, "raman_active": true, "kinetic_energy": "C 63%, H 36%", "motion": "bends C₇H₅O₂ groups"}, {"frequency_cm-1": 700, "symmetry": "Bu (⊥ b)", "relative_intensity": 3, "raman_active": false, "kinetic_energy": "C 58%, H 41%", "motion": "bends C₇H₅O₂ groups"}, {"frequency_cm-1": 718, "symmetry": "Bu (⊥ b)", "relative_intensity": 12, "raman_active": false, "kinetic_energy": "C 54%, H 38%", "motion": "bends C₇H₅O₂ groups"}, {"frequency_cm-1": 725, "symmetry": "Bg", "relative_intensity": null, "raman_active": true, "kinetic_energy": "C 47%, H 46%", "motion": "bends C₇H₅O₂ groups"}, {"frequency_cm-1": 819, "symmetry": "Bg", "relative_intensity": null, "raman_active": true, "kinetic_energy": "C 67%, H 29%", "motion": "bends C₇H₅O₂ groups"}, {"frequency_cm-1": 827, "symmetry": "Bu (⊥ b)", "relative_intensity": 0, "raman_active": false, "kinetic_energy": "C 65%, H 30%", "motion": "bends C₇H₅O₂ groups"}, {"frequency_cm-1": 844, "symmetry": "Ag", "relative_intensity": null, "raman_active": true, "kinetic_energy": "O 75%, C 23%"}, {"frequency_cm-1": 849, "symmetry": "Au (∥ b)", "relative_intensity": 0, "raman_active": false, "kinetic_energy": "C 53%, O 41%"}, {"frequency_cm-1": 871, "symmetry": "Ag", "relative_intensity": null, "raman_active": true, "kinetic_energy": "O 68%, C 30%"}, {"frequency_cm-1": 894, "symmetry": "Ag", "relative_intensity": null, "raman_active": true, "kinetic_energy": "H 81%, C 18%", "motion": "bends C₇H₅O₂ groups"}, {"frequency_cm-1": 901, "symmetry": "Au (∥ b)", "relative_intensity": 0, "raman_active": false, "kinetic_energy": "H 81%, C 19%", "motion": "bends C₇H₅O₂ groups"}, {"frequency_cm-1": 928, "symmetry": "Bu (⊥ b)", "relative_intensity": 20, "raman_active": false, "kinetic_energy": "O 82%", "motion": "stretches U–O"}, {"frequency_cm-1": 953, "symmetry": "Bg", "relative_intensity": null, "raman_active": true, "kinetic_energy": "H 68%, C 32%", "motion": "bends C₇H₅O₂ groups"}, {"frequency_cm-1": 955, "symmetry": "Bu (⊥ b)", "relative_intensity": 1, "raman_active": false, "kinetic_energy": "H 66%, C 29%", "motion": "bends C₇H₅O₂ groups"}, {"frequency_cm-1": 1020, "symmetry": "Au (∥ b)", "relative_intensity": 0, "raman_active": false, "kinetic_energy": "C 91%"}, {"frequency_cm-1": 1021, "symmetry": "Au (∥ b)", "relative_intensity": 0, "raman_active": false, "kinetic_energy": "H 75%, C 25%", "motion": "bends C₇H₅O₂ groups"}, {"frequency_cm-1": 1021, "symmetry": "Bg", "relative_intensity": null, "raman_active": true, "kinetic_energy": "H 76%, C 24%", "motion": "bends C₇H₅O₂ groups"}, {"frequency_cm-1": 1022, "symmetry": "Ag", "relative_intensity": null, "raman_active": true, "kinetic_energy": "C 67%, H 33%", "motion": "bends C₇H₅O₂ groups"}, {"frequency_cm-1": 1025, "symmetry": "Ag", "relative_intensity": null, "raman_active": true, "kinetic_energy": "H 51%, C 49%", "motion": "bends C₇H₅O₂ groups"}, {"frequency_cm-1": 1026, "symmetry": "Bu (⊥ b)", "relative_intensity": 0, "raman_active": false, "kinetic_energy": "H 76%, C 24%", "motion": "bends C₇H₅O₂ groups"}, {"frequency_cm-1": 1047, "symmetry": "Au (∥ b)", "relative_intensity": 2, "raman_active": false, "kinetic_energy": "C 57%, H 42%"}, {"frequency_cm-1": 1058, "symmetry": "Ag", "relative_intensity": null, "raman_active": true, "kinetic_energy": "C 60%, H 39%"}, {"frequency_cm-1": 1093, "symmetry": "Bu (⊥ b)", "relative_intensity": 2, "raman_active": false, "kinetic_energy": "H 64%, C 35%", "motion": "bends C₇H₅O₂ groups"}, {"frequency_cm-1": 1096, "symmetry": "Bg", "relative_intensity": null, "raman_active": true, "kinetic_energy": "H 63%, C 37%", "motion": "bends C₇H₅O₂ groups"}, {"frequency_cm-1": 1167, "symmetry": "Bg", "relative_intensity": null, "raman_active": true, "kinetic_energy": "H 93%", "motion": "bends C₇H₅O₂ groups"}, {"frequency_cm-1": 1173, "symmetry": "Bu (⊥ b)", "relative_intensity": 0, "raman_active": false, "kinetic_energy": "H 93%", "motion": "bends C₇H₅O₂ groups"}, {"frequency_cm-1": 1174, "symmetry": "Au (∥ b)", "relative_intensity": 0, "raman_active": false, "kinetic_energy": "C 46%, H 36%, O 17%"}, {"frequency_cm-1": 1183, "symmetry": "Ag", "relative_intensity": null, "raman_active": true, "kinetic_energy": "C 51%, H 31%, O 18%"}, {"frequency_cm-1": 1193, "symmetry": "Au (∥ b)", "relative_intensity": 2, "raman_active": false, "kinetic_energy": "H 68%, C 25%", "motion": "bends C₇H₅O₂ groups"}, {"frequency_cm-1": 1209, "symmetry": "Ag", "relative_intensity": null, "raman_active": true, "kinetic_energy": "H 75%, C 23%", "motion": "bends C₇H₅O₂ groups"}, {"frequency_cm-1": 1326, "symmetry": "Bu (⊥ b)", "relative_intensity": 0, "raman_active": false, "kinetic_energy": "H 72%, C 27%", "motion": "bends C₇H₅O₂ groups"}, {"frequency_cm-1": 1342, "symmetry": "Bg", "relative_intensity": null, "raman_active": true, "kinetic_energy": "H 73%, C 26%", "motion": "bends C₇H₅O₂ groups"}, {"frequency_cm-1": 1376, "symmetry": "Bu (⊥ b)", "relative_intensity": 4, "raman_active": false, "kinetic_energy": "C 96%", "motion": "stretches C–C antisymmetrically"}, {"frequency_cm-1": 1380, "symmetry": "Bg", "relative_intensity": null, "raman_active": true, "kinetic_energy": "C 95%", "motion": "stretches C–C antisymmetrically"}, {"frequency_cm-1": 1404, "symmetry": "Au (∥ b)", "relative_intensity": 99, "raman_active": false, "kinetic_energy": "C 67%, O 30%", "motion": "stretches C–O symmetrically"}, {"frequency_cm-1": 1434, "symmetry": "Ag", "relative_intensity": null, "raman_active": true, "kinetic_energy": "C 63%, O 33%", "motion": "stretches C–O symmetrically"}, {"frequency_cm-1": 1446, "symmetry": "Bg", "relative_intensity": null, "raman_active": true, "kinetic_energy": "C 65%, H 18%, O 17%", "motion": "stretches C–O antisymmetrically"}, {"frequency_cm-1": 1458, "symmetry": "Bu (⊥ b)", "relative_intensity": 38, "raman_active": false, "kinetic_energy": "C 62%, H 26%"}, {"frequency_cm-1": 1489, "symmetry": "Bg", "relative_intensity": null, "raman_active": true, "kinetic_energy": "C 70%, H 22%"}, {"frequency_cm-1": 1493, "symmetry": "Bu (⊥ b)", "relative_intensity": 100, "raman_active": false, "kinetic_energy": "C 73%", "motion": "stretches C–O antisymmetrically"}, {"frequency_cm-1": 1513, "symmetry": "Au (∥ b)", "relative_intensity": 0, "raman_active": false, "kinetic_energy": "C 62%, H 38%", "motion": "stretches C–C"}, {"frequency_cm-1": 1522, "symmetry": "Ag", "relative_intensity": null, "raman_active": true, "kinetic_energy": "C 60%, H 39%", "motion": "stretches C–C"}, {"frequency_cm-1": 1615, "symmetry": "Bu (⊥ b)", "relative_intensity": 2, "raman_active": false, "kinetic_energy": "C 91%", "motion": "stretches C–C"}, {"frequency_cm-1": 1616, "symmetry": "Bg", "relative_intensity": null, "raman_active": true, "kinetic_energy": "C 91%", "motion": "stretches C–C"}, {"frequency_cm-1": 1628, "symmetry": "Au (∥ b)", "relative_intensity": 3, "raman_active": false, "kinetic_energy": "C 90%", "motion": "stretches C–C antisymmetrically"}, {"frequency_cm-1": 1632, "symmetry": "Ag", "relative_intensity": null, "raman_active": true, "kinetic_energy": "C 89%", "motion": "stretches C–C antisymmetrically"}, {"frequency_cm-1": 3174, "symmetry": "Au (∥ b)", "relative_intensity": 0, "raman_active": false, "kinetic_energy": "H 92%", "motion": "stretches C–H"}, {"frequency_cm-1": 3174, "symmetry": "Bu (⊥ b)", "relative_intensity": 0, "raman_active": false, "kinetic_energy": "H 92%", "motion": "stretches C–H"}, {"frequency_cm-1": 3175, "symmetry": "Bg", "relative_intensity": null, "raman_active": true, "kinetic_energy": "H 92%", "motion": "stretches C–H"}, {"frequency_cm-1": 3175, "symmetry": "Ag", "relative_intensity": null, "raman_active": true, "kinetic_energy": "H 92%", "motion": "stretches C–H"}, {"frequency_cm-1": 3190, "symmetry": "Au (∥ b)", "relative_intensity": 0, "raman_active": false, "kinetic_energy": "H 91%", "motion": "stretches C–H"}, {"frequency_cm-1": 3192, "symmetry": "Ag", "relative_intensity": null, "raman_active": true, "kinetic_energy": "H 91%", "motion": "stretches C–H"}, {"frequency_cm-1": 3202, "symmetry": "Bg", "relative_intensity": null, "raman_active": true, "kinetic_energy": "H 92%", "motion": "stretches C–H"}, {"frequency_cm-1": 3202, "symmetry": "Bu (⊥ b)", "relative_intensity": 0, "raman_active": false, "kinetic_energy": "H 92%", "motion": "stretches C–H"}, {"frequency_cm-1": 3207, "symmetry": "Ag", "relative_intensity": null, "raman_active": true, "kinetic_energy": "H 92%", "motion": "stretches C–H"}, {"frequency_cm-1": 3208, "symmetry": "Au (∥ b)", "relative_intensity": 0, "raman_active": false, "kinetic_energy": "H 92%", "motion": "stretches C–H"}]}, "structure": {"cell": {"a": 7.046, "b": 17.527, "c": 5.348, "beta": 98.43}, "sites": [["U", "2a", 0, 0, 0], ["H", "4h", 0, 0.431, 0.5], ["H", "8j", 0.1347, 0.2186, 0.8842], ["H", "8j", 0.1372, 0.3608, 0.8844], ["C", "4h", 0, 0.1262, 0.5], ["C", "4h", 0, 0.2105, 0.5], ["C", "4h", 0, 0.3692, 0.5], ["C", "8j", 0.0762, 0.2504, 0.7173], ["C", "8j", 0.0772, 0.3295, 0.7167], ["O", "4i", 0.2492, 0, 0.1166], ["O", "8j", 0.0492, 0.0914, 0.707]], "relaxed_in": "r²SCAN+rVV10", "starting_structure": "a measured one from the Crystallography Open Database"}, "ground_state": {"method": "r²SCAN+rVV10", "program": "dft", "energy_above_hull_meV_per_atom": 181, "magnetic_order": "none"}, "notes_on_the_results": {"notes": ["The second strongest line, at 1404 cm⁻¹, is 99% as strong as the strongest, so a small error could make them change places.", "The Born charges, as means over directions and each element's atoms, are 5.61 for U, 0.11 for H, 0.26 for C and −1.71 for O. A line's dipole needn't follow from the mean Born charges, since their principal values run from −1.08 to 3.85 for C and from −4.21 to −0.48 for O.", "The lowest vibration at Γ, at 47 cm⁻¹, is too near zero to tell whether the crystal would distort.", "The remaining notes are on the crystal's structure and ground state.", "Its volume ends 7% smaller and its cell's a ends 8% shorter than in the measured structure from which it began. The calculation leaves out thermal and zero-point expansion."]}, "run_times": {"this_property": ["r²SCAN+rVV10 finite-difference Γ-point phonons with their ground state (31 atoms, 48 k-points): 32 min on 16 vCPUs (Intel Xeon).", "r²SCAN DFPT permittivity and Born charges with their ground state (31 atoms, 48 k-points, 96-point k-mesh for the field's response in a reduced basis, 256-point k-mesh for the sum of the electric susceptibility): 4.4 min on 16 vCPUs (AMD EPYC).", "Together these used 9.7 vCPU-hours."]}}